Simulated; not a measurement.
{"material": "amorphous SiO₂/largely crystalline HfO₂ with an oxide layer of 50% Ge and 50% Sr, at 3.6×10¹⁴ cations/cm²", "family": "thinner and thicker dipole layers between amorphous silica and largely crystalline hafnia", "design": {"dopant": "Sr", "codopant": "Ge", "share": 50, "cations": 4}, "added_cations_1e14_per_cm2": {"Ge": 1.81, "Sr": 1.81}, "method": "Learned potentials made this structure. NEP89 quenched the two films, and PET-MAD relaxed them, and then, with every mass set to 25 u, melted the middle of the stack at 5000 K, held it at 3200 K for 4.5 ps, cooled it to 1400 K in 9 ps and then to 100 K, and relaxed it. r²SCAN at 500 eV (PAW, Γ point, dipole correction) then relaxed it for up to 12 steps, towards 0.12 eV/Å. Atoms tagged 0 stayed where the potentials put them, and those tagged 2 moved as one body. The undoped stacks' and crystalline oxides' values were calculated beforehand in the DFT code, with the same PAW files. A threshold shift is the vacuum step of a blank, which is the same stack with a layer of HfO₂, less this stack's. The blank's layer has as many cations as this one. What HSE06 adds to the blank is taken from a blank with eight. No cell was tested for whether bonds still join the silica to the hafnia.", "check_against_measurements": "At this dose the method failed its check. With La, Al and Y, mean shifts from the blank were 0.165 V off, where predicting no shift gives 0.166, though the three came out in the measured order. From the stack with no layer, which wasn't the check's zero, they were 0.05 V off. The measured values were interpolated or scaled from other doses, and the other elements and quantities are unchecked at this one. No measured shift was compared for Ge. Measured with Sr alone, in other stacks: the most negative of five caps of unknown dose (Kirsch et al., Applied Physics Letters, 2008), whose shifts were 0.25 to 0.6 V in size (Sivasubramani et al., VLSI Symposium 2007).", "limits": "There is no silicon channel, gate metal or fixed charge, and the layer was put at the interface by hand. The potentials have no explicit long-range electrostatics. PET-MAD's energies favour large dipoles more than r²SCAN's do, so it probably exaggerates differences between layers. The slab's free faces can set its gap. The melt's height is fixed by an assumed volume for each oxide, which the added thickness mostly repeats.", "note": "This is one small glass. Its step scatters from glass to glass by 0.6 to 1.2 V, depending on the layer, so only the mean of many is a prediction. A state's shares are as the DFT code divides it among the atoms, and another division would give other shares.", "zero_of_the_shifts": "The blank only adds HfO₂ to HfO₂, which should shift nothing, yet its vacuum step lies 0.21 ± 0.05 V from that of the stack with no layer, for an unknown cause. So the zero of these shifts is unsure by about that much, and those from the blank were mostly more negative than the measured ones.", "threshold_shift_of_all_cells_V": {"mean": -0.44, "standard_error": 0.072, "cells": 128, "mean_from_the_stack_with_no_layer": -0.226}, "r2SCAN": {"vacuum_step_hafnia_less_silica_eV": -2.641, "slab_gap_eV": 3.362, "highest_filled_state_shares": {"O": 0.95, "Si": 0.04, "Hf": 0.0, "Ge": 0.0, "Sr": 0.02}, "lowest_empty_state_shares": {"O": 0.41, "Si": 0.0, "Hf": 0.59, "Ge": 0.0, "Sr": 0.0}, "threshold_shift_V": 0.271, "largest_force_left_eV_per_angstrom": 0.097, "dopants": {"Ge": {"effective_coordination_number": 4.24, "oxygen_bond_angstrom": 1.804, "share_of_its_oxygens_on_Si": 0.22, "share_of_its_oxygens_on_Hf": 0.89}, "Sr": {"effective_coordination_number": 4.02, "oxygen_bond_angstrom": 2.48, "share_of_its_oxygens_on_Si": 0.56, "share_of_its_oxygens_on_Hf": 0.78}}, "Si_O_Si_bridges": 39, "oxygens_on_one_Si": 19, "O_O_bonds": 0}, "structure_from_the_learned_potentials": {"cell_angstrom": [10.5, 10.5, 28.0], "elements": "O O Si O Si Si Si O O O O Si O O O O O O O Si O Si O Si O Si Si O O Si O Si O O O O O Si O O Si O Si Si O O Si O O O O Si Si O O O Si O Si O O O O O O O O Si O Si Si O O O O O Hf O O Hf Hf Hf O O Hf O O O O O Hf O O Hf Hf Hf Hf O O O O O Hf O Hf O O O Hf O O O O O O O Hf Hf Hf Hf Hf O Hf Hf O O O O O O Hf O O Hf O O O Hf O O Hf O O O Ge O O O O Sr O O Ge Sr", "tags": "1010111001001001011010101001001001000011101110100000010011100111011000101121211111112112222112121211112112212112222211111121211111112111122111111111111111", "positions_angstrom": [[3.346, 1.346, 9.912], [4.858, 1.587, 7.543], [4.996, 6.874, 9.417], [4.294, 5.002, 6.622], [0.268, 4.796, 11.429], [3.35, 1.899, 11.439], [1.47, 5.541, 16.065], [9.667, 4.363, 6.026], [8.791, 8.791, 8.169], [2.11, 1.572, 12.425], [9.619, 6.216, 7.689], [8.195, 3.984, 6.647], [4.218, 5.909, 10.431], [8.882, 0.385, 5.075], [7.023, 5.058, 6.291], [1.649, 5.386, 10.825], [2.601, 3.229, 5.81], [4.567, 1.089, 12.132], [7.826, 2.244, 10.226], [2.325, 1.642, 5.911], [0.313, 6.681, 15.687], [7.65, 1.052, 5.92], [7.878, 6.782, 14.779], [9.894, 7.629, 8.426], [5.843, 8.019, 10.135], [5.708, 5.776, 6.878], [1.197, 8.036, 6.15], [9.887, 5.991, 12.231], [0.794, 8.129, 7.747], [0.125, 5.529, 6.596], [5.773, 8.75, 12.673], [8.999, 10.402, 8.175], [2.305, 1.253, 7.514], [3.308, 5.79, 12.86], [0.942, 1.291, 5.168], [7.701, 0.554, 7.472], [5.988, 5.991, 8.466], [3.509, 1.893, 8.421], [8.043, 7.86, 11.594], [5.373, 1.468, 16.562], [3.169, 5.135, 11.362], [0.524, 9.231, 5.297], [6.659, 8.703, 11.378], [6.808, 7.764, 15.635], [0.631, 3.724, 12.545], [8.339, 3.732, 8.244], [7.092, 4.204, 12.366], [3.242, 3.494, 8.43], [4.696, 9.592, 6.987], [5.389, 7.23, 6.217], [7.774, 2.646, 5.868], [4.857, 0.524, 6.285], [4.173, 8.086, 6.894], [7.482, 4.657, 10.854], [3.883, 7.493, 8.388], [3.593, 0.827, 5.302], [8.383, 3.705, 9.851], [3.411, 0.814, 18.189], [9.637, 7.596, 11.628], [1.544, 5.079, 7.256], [6.196, 0.616, 5.387], [7.068, 10.221, 10.876], [3.518, 3.539, 11.364], [10.092, 7.456, 10.044], [0.556, 6.672, 5.529], [9.327, 0.305, 9.706], [3.041, 6.023, 15.901], [10.387, 0.167, 5.655], [2.803, 8.039, 6.034], [2.924, 4.26, 7.025], [8.244, 0.807, 10.816], [10.269, 0.291, 7.265], [5.12, 2.651, 19.581], [8.549, 0.956, 20.158], [6.132, 4.445, 21.102], [7.303, 1.406, 14.606], [1.857, 6.191, 22.078], [9.044, 0.704, 16.463], [1.308, 4.752, 17.479], [4.699, 6.315, 17.296], [4.579, 5.21, 14.296], [1.547, 2.722, 13.958], [6.602, 7.338, 17.276], [8.41, 7.968, 20.066], [9.542, 0.943, 21.856], [6.733, 4.842, 18.35], [2.309, 9.898, 16.281], [6.13, 0.945, 21.109], [8.328, 2.692, 22.203], [3.187, 7.943, 22.04], [7.02, 6.197, 20.483], [5.395, 4.55, 16.09], [1.048, 4.504, 14.877], [1.857, 9.689, 22.082], [4.093, 7.941, 20.204], [7.02, 2.694, 20.484], [7.123, 0.159, 16.379], [8.326, 6.187, 22.199], [3.91, 0.52, 14.672], [2.789, 6.173, 20.297], [5.27, 6.977, 15.279], [2.328, 2.254, 16.242], [9.544, 4.443, 21.843], [10.486, 9.035, 17.989], [5.27, 1.787, 13.784], [3.183, 0.941, 22.029], [0.106, 2.685, 21.14], [6.047, 9.274, 15.442], [7.02, 9.695, 20.487], [8.513, 4.396, 20.133], [5.147, 6.306, 19.5], [8.326, 9.689, 22.209], [0.105, 6.19, 21.143], [0.104, 9.689, 21.152], [6.13, 7.945, 21.11], [0.817, 4.438, 22.916], [4.11, 4.543, 20.238], [4.151, 0.893, 20.183], [9.455, 1.038, 18.315], [5.646, 3.294, 17.584], [1.716, 2.878, 18.118], [0.945, 0.887, 18.517], [9.542, 7.943, 21.852], [8.721, 4.395, 17.942], [3.185, 4.445, 22.028], [3.44, 7.902, 18.176], [7.514, 2.421, 18.313], [2.626, 9.661, 20.177], [10.394, 8.498, 12.69], [9.203, 6.254, 18.164], [9.408, 5.571, 14.584], [5.104, 9.697, 19.69], [0.817, 0.943, 22.925], [8.72, 8.102, 17.953], [8.266, 8.786, 16.071], [10.162, 2.941, 18.241], [10.302, 1.79, 14.394], [1.856, 2.69, 22.076], [0.816, 7.937, 22.924], [8.826, 4.364, 15.976], [1.915, 9.544, 18.185], [3.928, 4.384, 18.163], [3.934, 3.252, 14.123], [2.6, 2.829, 20.077], [8.711, 2.071, 13.686], [8.498, 3.871, 13.323], [9.908, 4.094, 10.251], [6.463, 2.755, 12.499], [7.59, 9.941, 18.395], [10.368, 9.473, 14.839], [6.158, 5.256, 13.117], [8.905, 1.039, 12.288], [3.471, 0.848, 16.338], [3.966, 8.715, 13.944]]}, "structure_after_r2SCAN": {"cell_angstrom": [10.5, 10.5, 28.0], "elements": "O O Si O Si Si Si O O O O Si O O O O O O O Si O Si O Si O Si Si O O Si O Si O O O O O Si O O Si O Si Si O O Si O O O O Si Si O O O Si O Si O O O O O O O O Si O Si Si O O O O O Hf O O Hf Hf Hf O O Hf O O O O O Hf O O Hf Hf Hf Hf O O O O O Hf O Hf O O O Hf O O O O O O O Hf Hf Hf Hf Hf O Hf Hf O O O O O O Hf O O Hf O O O Hf O O Hf O O O Ge O O O O Sr O O Ge Sr", "tags": "1010111001001001011010101001001001000011101110100000010011100111011000101121211111112112222112121211112112212112222211111121211111112111122111111111111111", "positions_angstrom": [[3.364, 1.297, 9.889], [4.858, 1.587, 7.543], [4.972, 6.837, 9.417], [4.294, 5.002, 6.622], [0.244, 4.714, 11.391], [3.346, 1.825, 11.414], [1.408, 5.418, 16.011], [9.667, 4.363, 6.026], [8.791, 8.791, 8.169], [2.069, 1.488, 12.348], [9.619, 6.216, 7.689], [8.195, 3.984, 6.647], [4.174, 5.829, 10.374], [8.882, 0.385, 5.075], [7.023, 5.058, 6.291], [1.614, 5.304, 10.768], [2.601, 3.229, 5.81], [4.538, 0.987, 12.111], [7.767, 2.197, 10.224], [2.325, 1.642, 5.911], [0.243, 6.561, 15.68], [7.65, 1.052, 5.92], [7.823, 6.631, 14.69], [9.894, 7.629, 8.426], [5.755, 7.949, 10.252], [5.708, 5.776, 6.878], [1.197, 8.036, 6.15], [9.87, 5.912, 12.193], [0.794, 8.129, 7.747], [0.125, 5.529, 6.596], [5.937, 8.802, 12.765], [8.999, 10.402, 8.175], [2.305, 1.253, 7.514], [3.25, 5.732, 12.804], [0.942, 1.291, 5.168], [7.701, 0.554, 7.472], [5.988, 5.991, 8.466], [3.509, 1.893, 8.421], [8.053, 7.785, 11.544], [5.307, 1.355, 16.269], [3.131, 5.059, 11.305], [0.524, 9.231, 5.297], [6.687, 8.666, 11.386], [6.748, 7.652, 15.518], [0.621, 3.649, 12.503], [8.339, 3.732, 8.244], [7.017, 4.108, 12.322], [3.242, 3.494, 8.43], [4.696, 9.592, 6.987], [5.389, 7.23, 6.217], [7.774, 2.646, 5.868], [4.857, 0.524, 6.285], [4.173, 8.086, 6.894], [7.4, 4.59, 10.82], [3.883, 7.493, 8.388], [3.593, 0.827, 5.302], [8.331, 3.654, 9.836], [3.534, 0.392, 17.985], [9.642, 7.521, 11.586], [1.544, 5.079, 7.256], [6.196, 0.616, 5.387], [7.072, 10.145, 10.786], [3.501, 3.472, 11.367], [10.121, 7.416, 10.026], [0.556, 6.672, 5.529], [9.343, 0.31, 9.698], [2.988, 5.859, 15.836], [10.387, 0.167, 5.655], [2.803, 8.039, 6.034], [2.924, 4.26, 7.025], [8.221, 0.758, 10.779], [10.269, 0.291, 7.265], [5.12, 2.385, 19.415], [8.578, 0.725, 19.981], [6.151, 4.17, 20.925], [7.321, 1.314, 14.578], [1.876, 5.916, 21.902], [9.096, 0.488, 16.345], [1.214, 4.611, 17.413], [4.681, 6.138, 17.152], [4.507, 5.063, 14.212], [1.544, 2.624, 13.89], [6.599, 7.14, 17.149], [8.428, 7.713, 19.895], [9.561, 0.668, 21.68], [6.744, 4.537, 18.249], [2.178, 9.691, 16.121], [6.149, 0.669, 20.932], [8.347, 2.417, 22.026], [3.205, 7.668, 21.863], [7.039, 5.922, 20.307], [5.375, 4.432, 15.998], [1.01, 4.4, 14.811], [1.876, 9.413, 21.905], [4.11, 7.681, 20.049], [7.039, 2.419, 20.307], [7.136, 0.041, 16.321], [8.345, 5.912, 22.022], [3.76, 0.34, 14.502], [2.789, 5.901, 20.129], [5.208, 6.865, 15.164], [2.294, 2.055, 16.173], [9.563, 4.168, 21.667], [10.414, 8.934, 17.938], [5.25, 1.616, 13.795], [3.201, 0.666, 21.853], [0.124, 2.41, 20.963], [5.967, 9.168, 15.476], [7.039, 9.42, 20.31], [8.541, 4.074, 19.964], [5.146, 6.044, 19.333], [8.344, 9.414, 22.032], [0.123, 5.915, 20.966], [0.123, 9.414, 20.975], [6.148, 7.67, 20.934], [0.836, 4.163, 22.739], [4.127, 4.275, 20.074], [4.174, 0.618, 20.006], [9.58, 0.66, 18.184], [5.604, 3.076, 17.418], [1.684, 2.732, 17.998], [1.077, 0.674, 18.415], [9.561, 7.668, 21.675], [8.726, 4.1, 17.777], [3.203, 4.17, 21.851], [3.42, 7.679, 18.046], [7.441, 2.101, 18.075], [2.647, 9.393, 20.024], [10.421, 8.401, 12.641], [9.106, 5.988, 18.078], [9.375, 5.461, 14.48], [5.127, 9.417, 19.548], [0.836, 0.668, 22.749], [8.704, 7.849, 17.756], [8.227, 8.654, 15.918], [10.154, 2.636, 18.088], [10.295, 1.72, 14.329], [1.875, 2.415, 21.9], [0.835, 7.662, 22.747], [8.804, 4.179, 15.822], [1.921, 9.296, 18.034], [3.861, 4.111, 18.022], [3.895, 3.108, 14.091], [2.613, 2.564, 19.922], [8.696, 2.006, 13.646], [8.46, 3.785, 13.222], [9.852, 4.015, 10.252], [6.375, 2.674, 12.527], [7.61, 9.679, 18.27], [10.367, 9.489, 14.694], [6.082, 5.175, 13.05], [8.853, 0.948, 12.266], [3.398, 0.61, 16.182], [3.93, 8.56, 13.698]]}, "run_times": ["melt and quench of 2 cells with the learned potential PET-MAD, 64 runs (154 atoms): 1,842 to 5,367 s each on 4 vCPUs (AMD EPYC, Intel Xeon).", "r²SCAN relaxation, 128 runs (154 atoms): 109 to 813 s each on 16 vCPUs (AMD EPYC, Intel Xeon).", "HSE06 single point, 4 runs (154 atoms): 447 to 645 s each on 16 vCPUs (AMD EPYC)."]}